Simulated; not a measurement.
{"formula": "SrZrN2", "space_group": "R-3m", "property": "relaxed structure and formation energy", "method": {"name": "r²SCAN", "program": "dft", "known_error": "On compounds other than oxides and halides in our tests, it missed measured formation enthalpies by 0.06 eV per atom and volumes by 1.6% on average. Its competing phases and elements may have used any of our builds. Put on one zero, their energies agreed within 0.13 meV per atom in nine of ten, but about one magnetic run in fifty ended in another state."}, "notes": ["A learned potential took the relaxation's first steps, and DFT finished it. No distortion of lower symmetry was looked for, except any that an order of spins or orbitals brings, so the crystal may be unstable against one.", "The hull is built from a list of measured and predicted phases of these elements, in the same method. Most of those were relaxed by a learned potential and then loosely by DFT, which in a few left the potential's cell as it was.", "In our tests the cohesive energies of 22 transition metals missed by 0.4 eV per atom on average, and a compound carries its elements' errors in proportion.", "The formation energy is relative to fcc Sr (ferromagnetic in r²SCAN, unlike the real metal; the moments lower that metal by about 8 meV per Sr atom), ω-Zr (lower in r²SCAN than its usual form) and N₂ molecules."], "caution": "Some of these results are doubtful; see the notes after them.", "structure": {"cell": {"a": 3.373, "c": 17.751}, "sites": [["Sr", "3a", 0, 0, 0], ["Zr", "3b", 0, 0, 0.5], ["N", "6c", 0, 0, 0.2335]], "relaxed_in": "r²SCAN", "before_relaxation": {"source": "a calculated one from the Materials Project", "space_group": "R-3m", "cell": {"a": 3.377, "c": 17.766}, "sites": [["Sr", "3a", 0, 0, 0], ["Zr", "3b", 0, 0, 0.5], ["N", "6c", 0, 0, 0.2334]]}}, "values": {"formation_energy_eV_per_atom": -1.56, "energy_above_hull_meV_per_atom": 0, "cohesive_energy_eV_per_atom": 5.83, "band_gap_eV": 0.63, "gap_is_direct": false, "least_direct_gap_eV": 1.13, "density_g_per_cm3": 5.89, "volume_Å3_per_atom": 14.57, "magnetic_order": "none", "dimensions_of_bonding": 3, "is_polar": false, "nearest_neighbours_Å": {"Zr–N": 2.28, "Sr–N": 2.63}, "neighbours": {"Sr": "6 N at 2.63 Å [SrN₆ octahedron, angles 80 to 100°]", "Zr": "6 N at 2.28 Å and 6 Zr at 3.37 Å [ZrN₆ octahedron, angles 85 to 95°]", "N": "3 Zr at 2.28 Å and 3 Sr at 2.63 Å"}, "shortest_distances_of_other_pairs_Å": {"Sr–Sr": 3.37, "Sr–Zr": 3.54}, "lowest_mixture_of_other_formulas": [{"formula": "SrZr4N6", "space_group": "Cmcm", "share_of_atoms": 0.55, "formation_energy_eV_per_atom": -1.759, "structure_is_from": "Alexandria"}, {"formula": "Sr4ZrN4", "space_group": "P-1", "share_of_atoms": 0.45, "formation_energy_eV_per_atom": -1.128, "structure_is_from": "the Materials Project"}], "energy_above_that_mixture_meV_per_atom": -85}, "notes_on_the_results": {"notes": ["With a gap as narrow as this crystal's, r²SCAN can put the wrong valley lowest, as it does in Ge.", "Through its 6 N, Sr shares edges with 6 Sr and 6 Zr, and corners with 6 Zr. Through its 6 N, Zr shares edges with 6 Sr and 6 Zr, and corners with 6 Sr.", "Another structure of this formula, one from the Materials Project in space group P4/nmm, lies 3 meV per atom below the crystal, which counts as a tie, and its volume is about 17% larger.", "The relaxed crystal is itself among the listed phases, one from the Materials Project, and the Materials Project or the COD lists a sample in its space group.", "No moments survive from a start with parallel spins.", "The band gap is indirect, from Γ to the zone-boundary point k = (0, 0.5, 1). The least direct gap lies at the zone-boundary point k = (0, 0.5, 1). Here k is in the reciprocal axes of the conventional cell.", "At its size, the gap in r²SCAN is typically 20 to 40% too narrow, by our tests, and can be under half the real one."]}, "run_times": {"relaxation_and_ground_state": ["r²SCAN single point, 2 runs (4 atoms): 5 s (196 k-points, spin-polarised) and 6 s (784 k-points) on 4 vCPUs (AMD EPYC).", "r²SCAN relaxation (4 atoms, 432 k-points, 6 steps): 8 s on 4 vCPUs (AMD EPYC).", "r²SCAN single point with band energies, 2 runs (4 atoms, 400 k-points): 6 s (bands at 8 k-points) and 8 s (bands at 213 k-points) on 4 vCPUs (AMD EPYC).", "Together these used 2.2 vCPU-minutes."]}}